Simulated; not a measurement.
{"formula": "La2Si3O9", "space_group": "C2/m", "property": "effective masses", "method": {"name": "r²SCAN without spin–orbit coupling or phonons, as the bare bands' conductivity masses, averaged over each edge's carriers at 300 K", "program": "The DFT code and BoltzTraP2 26.3.1"}, "notes": ["A carrier's mass is the harmonic mean over directions.", "The distance to the next band is the least at one k-point, among the states within 0.1 eV of the edge.", "A density-of-states mass gives the effective density of states at 300 K, and can lie under the conductivity mass where a band isn't parabolic.", "Values are capped at 50 mₑ. A heavier mass is only rough, and the interpolation's noise can make it far too light.", "Coordinates of k are in the reciprocal axes of the conventional cell.", "The remaining notes are on the crystal's structure and ground state.", "The gap in r²SCAN is typically 20 to 30% too narrow, by our tests."], "caution": "Some of these results are doubtful; see the notes after them.", "values": {"electron_mass_mₑ": 9.8, "electron_masses_by_direction_mₑ": {"along b": 4.3, "at 32° from the normal to the bc plane": 15, "at 32° from c": "over 50"}, "electron_density_of_states_mass_mₑ": 8.3, "effective_density_of_conduction_states_at_300_K_per_cm3": 6e+20, "conduction_bottom_at": "zone-boundary point k = (1, 0, 0)", "distance_to_the_next_conduction_band_eV": 0.05, "hole_mass_mₑ": 4.4, "hole_masses_by_direction_mₑ": {"along b": 2.2, "along a": 4.6, "normal to the ab plane": "over 50"}, "hole_density_of_states_mass_mₑ": 6.6, "effective_density_of_valence_states_at_300_K_per_cm3": 4.3e+20, "valence_top_at": "zone-boundary point k = (1, 0, 0)", "distance_to_the_next_valence_band_eV": 0.04}, "structure": {"cell": {"a": 16.621, "b": 5.489, "c": 7.393, "beta": 111.34}, "sites": [["La", "4i", 0.1135, 0, 0.7141], ["La", "4i", 0.2102, 0, 0.3296], ["Si", "4g", 0, 0.2367, 0], ["Si", "4i", 0.3314, 0, 0.9566], ["Si", "4i", 0.4316, 0, 0.5732], ["O", "4h", 0, 0.2976, 0.5], ["O", "4i", 0.0222, 0, 0.1703], ["O", "4i", 0.2636, 0, 0.7375], ["O", "4i", 0.2877, 0, 0.1155], ["O", "4i", 0.4761, 0, 0.8238], ["O", "8j", 0.1083, 0.2541, 0.0134], ["O", "8j", 0.1436, 0.2792, 0.4876]], "relaxed_in": "r²SCAN", "starting_structure": "a calculated one from the Alexandria database"}, "ground_state": {"method": "r²SCAN", "program": "dft", "energy_above_hull_meV_per_atom": 71, "magnetic_order": "none"}, "notes_on_the_results": {"notes": ["Electrons, whose edge lies at the zone-boundary point k = (1, 0, 0): 4.28 mₑ along b, 15.3 at 32° from the normal to the bc plane and 130 at 32° from c, with a harmonic mean of 9.80. Their density-of-states mass, with all bands and valleys, is 8.27 mₑ. At the edge's own wavevector, the next band lies 0.21 eV higher. Among the states within 0.1 eV of the edge, that vertical distance falls to about 0.05 eV.", "Holes, whose edge lies at the zone-boundary point k = (1, 0, 0): 2.16 mₑ along b, 4.60 along a and 290 normal to the ab plane, with a harmonic mean of 4.39. Their density-of-states mass, with all bands and valleys, is 6.64 mₑ. At the edge's own wavevector, the next band lies 0.29 eV lower. Among the states within 0.1 eV of the edge, that vertical distance falls to about 0.04 eV.", "The remaining notes are on the crystal's structure and ground state.", "Another structure of this formula, one from the Materials Project in space group P6_3/m, lies 29 meV per atom below the crystal."], "on_the_method": {"known_error": "We have no test on bands as narrow as its electrons' and holes', whose masses depend strongly on the functional, and whose real carriers often hop as small polarons."}}, "run_times": {"this_property": ["r²SCAN single point with band energies, 5 runs (28 atoms, 36 k-points): from 13 s (bands at 50 k-points) to 49 s (bands at 320 k-points) on 16 vCPUs (AMD EPYC), summing to 2.4 min.", "BoltzTraP2, band interpolation and Boltzmann transport (28 atoms, 19 bands, 412 irreducible k-points): 7 s on 4 vCPUs (AMD EPYC).", "Together these used 38 vCPU-minutes."]}}